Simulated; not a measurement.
{"formula": "PrAl3(BO3)4", "space_group": "C2/c", "property": "Raman spectrum", "method": {"name": "harmonic modes at Γ, from force constants, Born charges and Raman tensors by perturbation theory in r²SCAN, with Placzek's formula for a powder's areas at 532 nm and 300 K, off resonance", "program": "Our DFT code, with our own scripts for the modes, their symmetries and their areas", "known_error": "In our tests on 40 insulators, half of 110 measured Raman lines were met within 1.4%, and nine in ten within 7%; the line of largest area was the one that is measured strongest in 8 of 10 crystals (whose spectra we took from memory), and no efficiency was set against a measured one."}, "notes": ["Strongest means of largest area. Widths aren't calculated, and a narrow line may stand taller.", "Only a few kinds of bond are examined in naming a mode's motion, so it may also stretch others.", "Our tests of these vibrations against measurement had no crystal with a partly filled 4f shell in the core.", "The remaining notes are on the crystal's structure and ground state.", "Pr is calculated as trivalent, with its 4f electrons held in the core, so their moment and levels are left out. Its PAW file is pslibrary's, regenerated with an added f projector that was set by agreement with VASP.", "Pr's filled 4f level can really lie above the anions' bands, and narrow the gap greatly.", "The gap in r²SCAN is usually too narrow, unless a real 4f level lies inside it."], "structure": {"cell": {"a": 7.282, "b": 9.377, "c": 11.157, "beta": 103.49}, "sites": [["Pr", "4e", 0, 0.0379, 0.25], ["Al", "4e", 0, 0.5899, 0.25], ["Al", "8f", 0.0556, 0.251, 0.5286], ["B", "8f", 0.1925, 0.3159, 0.2222], ["B", "8f", 0.2478, 0.4709, 0.9938], ["O", "8f", 0.0614, 0.2454, 0.1365], ["O", "8f", 0.0941, 0.3982, 0.9252], ["O", "8f", 0.0964, 0.0999, 0.9402], ["O", "8f", 0.1604, 0.2622, 0.7055], ["O", "8f", 0.1861, 0.4584, 0.2432], ["O", "8f", 0.2489, 0.1189, 0.4958]], "relaxed_in": "r²SCAN", "starting_structure": "a calculated one from the Materials Project"}, "values": {"lines_allowed_by_symmetry": 60, "strongest_line_cm-1": 1029, "strongest_line_percent_of_area": 17, "strongest_line_efficiency_1e-9_per_cm_per_sr": 11, "total_efficiency_1e-9_per_cm_per_sr": 64, "lines": [{"frequency_cm-1": 58, "symmetry": "Bg", "area_percent_of_strongest": 6, "kinetic_energy_and_motion": "Pr 74%, O 21%"}, {"frequency_cm-1": 90, "symmetry": "Ag", "area_percent_of_strongest": 7, "kinetic_energy_and_motion": "Pr 87%"}, {"frequency_cm-1": 109, "symmetry": "Bg", "area_percent_of_strongest": 1, "kinetic_energy_and_motion": "Pr 84%"}, {"frequency_cm-1": 173, "symmetry": "Ag", "area_percent_of_strongest": 4, "kinetic_energy_and_motion": "O 61%, Al 29%"}, {"frequency_cm-1": 188, "symmetry": "Bg", "area_percent_of_strongest": 10, "kinetic_energy_and_motion": "O 68%"}, {"frequency_cm-1": 204, "symmetry": "Ag", "area_percent_of_strongest": 19, "kinetic_energy_and_motion": "O 82%"}, {"frequency_cm-1": 206, "symmetry": "Bg", "area_percent_of_strongest": 1, "kinetic_energy_and_motion": "O 77%"}, {"frequency_cm-1": 238, "symmetry": "Bg", "area_percent_of_strongest": 14, "kinetic_energy_and_motion": "O 76%, Al 18%; turns BO₃ groups"}, {"frequency_cm-1": 244, "symmetry": "Ag", "area_percent_of_strongest": 6, "kinetic_energy_and_motion": "O 74%; shifts BO₃ groups"}, {"frequency_cm-1": 249, "symmetry": "Bg", "area_percent_of_strongest": 11, "kinetic_energy_and_motion": "O 68%, Al 21%"}, {"frequency_cm-1": 264, "symmetry": "Ag", "area_percent_of_strongest": 5, "kinetic_energy_and_motion": "O 74%"}, {"frequency_cm-1": 270, "symmetry": "Bg", "area_percent_of_strongest": "<1", "kinetic_energy_and_motion": "O 82%"}, {"frequency_cm-1": 280, "symmetry": "Ag", "area_percent_of_strongest": 12, "kinetic_energy_and_motion": "O 74%"}, {"frequency_cm-1": 305, "symmetry": "Bg", "area_percent_of_strongest": 1, "kinetic_energy_and_motion": "O 70%, Al 18%"}, {"frequency_cm-1": 309, "symmetry": "Ag", "area_percent_of_strongest": 9, "kinetic_energy_and_motion": "O 67%, Al 26%"}, {"frequency_cm-1": 321, "symmetry": "Ag", "area_percent_of_strongest": 8, "kinetic_energy_and_motion": "O 75%, Al 19%"}, {"frequency_cm-1": 332, "symmetry": "Bg", "area_percent_of_strongest": 10, "kinetic_energy_and_motion": "O 63%, Al 31%"}, {"frequency_cm-1": 340, "symmetry": "Bg", "area_percent_of_strongest": 9, "kinetic_energy_and_motion": "O 74%, Al 17%"}, {"frequency_cm-1": 345, "symmetry": "Ag", "area_percent_of_strongest": 16, "kinetic_energy_and_motion": "O 64%, Al 22%"}, {"frequency_cm-1": 354, "symmetry": "Bg", "area_percent_of_strongest": 19, "kinetic_energy_and_motion": "O 63%, B 15%"}, {"frequency_cm-1": 373, "symmetry": "Ag", "area_percent_of_strongest": 16, "kinetic_energy_and_motion": "O 58%, Al 38%"}, {"frequency_cm-1": 382, "symmetry": "Bg", "area_percent_of_strongest": 1, "kinetic_energy_and_motion": "Al 51%, O 40%"}, {"frequency_cm-1": 390, "symmetry": "Ag", "area_percent_of_strongest": 3, "kinetic_energy_and_motion": "O 78%"}, {"frequency_cm-1": 395, "symmetry": "Bg", "area_percent_of_strongest": 2, "kinetic_energy_and_motion": "O 59%, Al 27%"}, {"frequency_cm-1": 404, "symmetry": "Bg", "area_percent_of_strongest": "<1", "kinetic_energy_and_motion": "O 66%, Al 23%"}, {"frequency_cm-1": 408, "symmetry": "Ag", "area_percent_of_strongest": 20, "kinetic_energy_and_motion": "O 55%, Al 36%; stretches Al–O"}, {"frequency_cm-1": 415, "symmetry": "Ag", "area_percent_of_strongest": 3, "kinetic_energy_and_motion": "O 77%"}, {"frequency_cm-1": 429, "symmetry": "Bg", "area_percent_of_strongest": 19, "kinetic_energy_and_motion": "O 54%, Al 42%; stretches Al–O"}, {"frequency_cm-1": 453, "symmetry": "Bg", "area_percent_of_strongest": 6, "kinetic_energy_and_motion": "O 63%, Al 21%, B 16%; stretches Al–O"}, {"frequency_cm-1": 456, "symmetry": "Ag", "area_percent_of_strongest": 11, "kinetic_energy_and_motion": "O 65%, Al 19%, B 15%; stretches Al–O"}, {"frequency_cm-1": 474, "symmetry": "Ag", "area_percent_of_strongest": 4, "kinetic_energy_and_motion": "O 45%, Al 42%; stretches Al–O"}, {"frequency_cm-1": 483, "symmetry": "Bg", "area_percent_of_strongest": 13, "kinetic_energy_and_motion": "Al 69%, O 24%; stretches Al–O"}, {"frequency_cm-1": 501, "symmetry": "Bg", "area_percent_of_strongest": 11, "kinetic_energy_and_motion": "O 49%, Al 45%; stretches Al–O"}, {"frequency_cm-1": 516, "symmetry": "Ag", "area_percent_of_strongest": 1, "kinetic_energy_and_motion": "O 64%, Al 31%; stretches Al–O"}, {"frequency_cm-1": 532, "symmetry": "Bg", "area_percent_of_strongest": 3, "kinetic_energy_and_motion": "O 65%, Al 24%; stretches Al–O"}, {"frequency_cm-1": 546, "symmetry": "Ag", "area_percent_of_strongest": 14, "kinetic_energy_and_motion": "O 57%, Al 37%; stretches Al–O"}, {"frequency_cm-1": 612, "symmetry": "Bg", "area_percent_of_strongest": 6, "kinetic_energy_and_motion": "O 84%; bends BO₃ groups"}, {"frequency_cm-1": 636, "symmetry": "Ag", "area_percent_of_strongest": 5, "kinetic_energy_and_motion": "O 83%; bends BO₃ groups"}, {"frequency_cm-1": 650, "symmetry": "Bg", "area_percent_of_strongest": 4, "kinetic_energy_and_motion": "O 85%; bends BO₃ groups"}, {"frequency_cm-1": 657, "symmetry": "Ag", "area_percent_of_strongest": 14, "kinetic_energy_and_motion": "O 81%, B 15%; bends BO₃ groups"}, {"frequency_cm-1": 678, "symmetry": "Bg", "area_percent_of_strongest": 3, "kinetic_energy_and_motion": "O 72%, B 23%; bends BO₃ groups"}, {"frequency_cm-1": 692, "symmetry": "Ag", "area_percent_of_strongest": 12, "kinetic_energy_and_motion": "O 83%, B 15%; bends BO₃ groups"}, {"frequency_cm-1": 697, "symmetry": "Ag", "area_percent_of_strongest": 4, "kinetic_energy_and_motion": "O 75%, B 20%; bends BO₃ groups"}, {"frequency_cm-1": 699, "symmetry": "Bg", "area_percent_of_strongest": 11, "kinetic_energy_and_motion": "O 76%; bends BO₃ groups"}, {"frequency_cm-1": 725, "symmetry": "Bg", "area_percent_of_strongest": 7, "kinetic_energy_and_motion": "B 52%, O 44%; bends BO₃ groups"}, {"frequency_cm-1": 742, "symmetry": "Ag", "area_percent_of_strongest": 23, "kinetic_energy_and_motion": "B 52%, O 46%; bends BO₃ groups"}, {"frequency_cm-1": 769, "symmetry": "Bg", "area_percent_of_strongest": 10, "kinetic_energy_and_motion": "B 62%, O 36%; bends BO₃ groups"}, {"frequency_cm-1": 770, "symmetry": "Ag", "area_percent_of_strongest": 17, "kinetic_energy_and_motion": "B 60%, O 40%; bends BO₃ groups"}, {"frequency_cm-1": 974, "symmetry": "Ag", "area_percent_of_strongest": 7, "kinetic_energy_and_motion": "O 98%; stretches B–O symmetrically"}, {"frequency_cm-1": 987, "symmetry": "Bg", "area_percent_of_strongest": 3, "kinetic_energy_and_motion": "O 97%; stretches B–O symmetrically"}, {"frequency_cm-1": 1006, "symmetry": "Bg", "area_percent_of_strongest": 1, "kinetic_energy_and_motion": "O 98%; stretches B–O symmetrically"}, {"frequency_cm-1": 1029, "symmetry": "Ag", "area_percent_of_strongest": 100, "kinetic_energy_and_motion": "O 99%; stretches B–O symmetrically"}, {"frequency_cm-1": 1246, "symmetry": "Bg", "area_percent_of_strongest": 11, "kinetic_energy_and_motion": "B 69%, O 30%; stretches B–O antisymmetrically"}, {"frequency_cm-1": 1251, "symmetry": "Ag", "area_percent_of_strongest": 4, "kinetic_energy_and_motion": "B 69%, O 30%; stretches B–O antisymmetrically"}, {"frequency_cm-1": 1274, "symmetry": "Ag", "area_percent_of_strongest": 4, "kinetic_energy_and_motion": "B 71%, O 28%; stretches B–O antisymmetrically"}, {"frequency_cm-1": 1295, "symmetry": "Bg", "area_percent_of_strongest": 5, "kinetic_energy_and_motion": "B 73%, O 26%; stretches B–O antisymmetrically"}, {"frequency_cm-1": 1295, "symmetry": "Bg", "area_percent_of_strongest": 2, "kinetic_energy_and_motion": "B 68%, O 32%; stretches B–O antisymmetrically"}, {"frequency_cm-1": 1297, "symmetry": "Ag", "area_percent_of_strongest": 6, "kinetic_energy_and_motion": "B 73%, O 26%; stretches B–O antisymmetrically"}, {"frequency_cm-1": 1385, "symmetry": "Ag", "area_percent_of_strongest": 35, "kinetic_energy_and_motion": "B 71%, O 28%; stretches B–O antisymmetrically"}, {"frequency_cm-1": 1393, "symmetry": "Bg", "area_percent_of_strongest": 3, "kinetic_energy_and_motion": "B 70%, O 29%; stretches B–O antisymmetrically"}], "optical_modes_by_where_symmetry_allows_them": {"Raman": "29Ag + 31Bg", "infrared": "28Au + 29Bu"}, "mean_electronic_permittivity": 3.13}, "ground_state": {"method": "r²SCAN", "program": "our DFT code", "energy_above_hull_meV_per_atom": 0, "magnetic_order_without_4f_moments": "none"}, "notes_on_the_results": {"notes": ["In the vibration at 1029 cm⁻¹, with the largest move of an atom taken as 0.1 Å, the first-order changes of length include +0.05 to +0.10 Å for B–O (1.36 to 1.39 Å long, and changing most at 1.39) and −0.09 to −0.03 Å for Al–O (1.84 to 1.97 Å long, and changing most at 1.84).", "For the three strongest lines, the sites with at least 15% of the kinetic energy are: O4 (27%), O1 (25%) and O5 (24%) in the Ag line at 1029 cm⁻¹; B1 (69%) in the Ag line at 1385 cm⁻¹; B2 (30%) and B1 (22%) in the Ag line at 742 cm⁻¹. An element's sites are numbered in the structure's order.", "A separate calculation of its harmonic spectrum, by frozen waves, found no imaginary mode at its own wavevectors."]}, "run_times": {"this_property": ["Our DFT code, r²SCAN DFPT Γ-point phonons, permittivity and Born charges with their ground state (40 atoms, 30 k-points): 9.1 min on 16 vCPUs (AMD EPYC).", "Our DFT code, r²SCAN DFPT Raman tensors and χ⁽²⁾ with their ground state (40 atoms, 18 k-points, 32-point k-mesh for the field's response in a reduced basis): 22 min on 16 vCPUs (Intel Xeon).", "Together these used 8.4 vCPU-hours."]}}